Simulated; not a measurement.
{"formula": "Ba3SrCa2Te6", "space_group": "C2/m", "property": "electronic permittivity and Born charges", "method": {"name": "HSE06 perturbation theory, with the ions held, on the structure from r²SCAN+rVV10", "program": "dft", "known_error": "In our tests of HSE06 on 19 crystals without moments, the electronic permittivity was typically 2% from the measured one, and at worst 35% too low."}, "notes": ["The indices and the reflectance, at normal incidence, hold well below the gap and above the vibrations, and the polarisability is by Clausius and Mossotti's relation. A single permittivity is a mean over directions, and the single index and the reflectance follow from the mean electronic permittivity. The principal indices are listed lowest first, and the birefringence is their spread.", "Tensors have x along a and y in the plane of a and b, and a Born tensor is that of the atom at its site's listed position, with a row for each direction of the field. An element's sites are numbered in the structure's order.", "The structure's stability wasn't tested in HSE06.", "The values leave out spin–orbit coupling.", "The remaining notes are on the crystal's structure and ground state.", "The gap in r²SCAN+rVV10 is typically 20 to 30% too narrow, by our tests.", "With spin–orbit coupling a gap in r²SCAN+rVV10 is usually too narrow, so it needn't be nearer the real one than the gap without."], "caution": "Some of these results are doubtful; see the notes after them.", "structure": {"cell": {"a": 20.774, "b": 4.76, "c": 9.539, "beta": 103.43}, "sites": [["Ba", "2a", 0, 0, 0], ["Ba", "4i", 0.3341, 0, 0.6678], ["Sr", "2c", 0, 0, 0.5], ["Ca", "4i", 0.3321, 0, 0.165], ["Te", "4i", 0.1645, 0, 0.5994], ["Te", "4i", 0.1722, 0, 0.0693], ["Te", "4i", 0.4934, 0, 0.2552]], "relaxed_in": "r²SCAN+rVV10", "starting_structure": "a calculated one from the Alexandria database"}, "values": {"electronic_permittivity": 5.52, "refractive_index": 2.35, "principal_refractive_indices": [2.344, 2.344, 2.358], "birefringence": 0.014, "reflectance_below_the_gap": 0.162, "electronic_polarisability_Å3_per_formula_unit": 65.8, "electronic_permittivity_tensor": [[5.53, 0, -0.03], [0, 5.5, 0], [-0.03, 0, 5.52]], "born_charges_e": [{"site": "Ba1", "mean": 2.53, "tensor": [[2.6, 0, -0.13], [0, 2.49, 0], [-0.14, 0, 2.49]]}, {"site": "Ba2", "mean": 2.55, "tensor": [[2.59, 0, -0.1], [0, 2.45, 0], [-0.1, 0, 2.6]]}, {"site": "Sr", "mean": 2.35, "tensor": [[2.29, 0, 0.12], [0, 2.37, 0], [0.13, 0, 2.38]]}, {"site": "Ca", "mean": 2.37, "tensor": [[2.33, 0, 0.09], [0, 2.46, 0], [0.09, 0, 2.32]]}, {"site": "Te1", "mean": -2.46, "tensor": [[-2.42, 0, 0.01], [0, -2.46, 0], [0, 0, -2.48]]}, {"site": "Te2", "mean": -2.45, "tensor": [[-2.45, 0, 0.01], [0, -2.46, 0], [0.02, 0, -2.44]]}, {"site": "Te3", "mean": -2.45, "tensor": [[-2.49, 0, -0.01], [0, -2.42, 0], [-0.01, 0, -2.43]]}]}, "ground_state": {"method": "r²SCAN+rVV10", "program": "dft", "energy_above_hull_meV_per_atom": 23, "magnetic_order": "none"}, "notes_on_the_results": {"notes": ["Those differ slightly, which adds to the error of any difference between the runs, and can by itself fail a check.", "The field's first k-mesh was too coarse, so HSE06's response is from a finer one."]}, "run_times": {"this_property": ["HSE06 single point (12 atoms, 10 k-points): 39 s on 16 vCPUs (Intel Xeon).", "HSE06 DFPT permittivity and Born charges with their ground state (12 atoms, 10 k-points): 7.1 min on 32 vCPUs (AMD EPYC).", "r²SCAN DFPT permittivity and Born charges with their ground state (12 atoms, 10 k-points): 35 s on 16 vCPUs (AMD EPYC).", "r²SCAN DFPT permittivity and Born charges with their ground state (12 atoms, 36 k-points, further k-points of its own for the field's response): 88 s on 16 vCPUs (AMD EPYC).", "HSE06 DFPT permittivity and Born charges with their ground state (12 atoms, 36 k-points, further k-points of its own for the field's response): 2.2 min on 32 vCPUs (AMD EPYC).", "Together these used 5.7 vCPU-hours."]}}